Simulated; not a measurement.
{"formula": "Mg2Si", "space_group": "Fm-3m", "property": "an insulator's optical gap, which is its quasiparticle gap less the exciton's binding", "method": {"name": "G₀W₀ with the Wannier–Mott model, starting from the crystal as relaxed in r²SCAN", "program": "dft", "as_run": ["Optical gap by G₀W₀, with the Wannier–Mott model in place of the Bethe–Salpeter equation, in the DFT code, from r²SCAN's states on its structure from r²SCAN. Spin–orbit coupling, phonons and the ions' screening are left out."], "by_quantity": ["optical gap: G₀W₀ and the Wannier–Mott model, for the lowest exciton, which may be dark or indirect; estimated for the indirect exciton, with the direct one at 2.66 eV, and with the binding by the Wannier–Mott model"], "in_general": "The lowest singlet exciton's binding energy is taken off G₀W₀'s gap from r²SCAN, which copper can make 1 eV too low. Spin–orbit coupling, phonons and the ions' screening are left out. The result missed 45 measured optical gaps above 3 eV by 0.4 eV on average, against HSE06's 0.8. It was 0.3 eV too high in d⁰ and f⁰ oxides under 5 eV, probably partly because our basis is incomplete, and averaged 0.3 too low above 5 eV. The DFT code calculates the quasiparticle levels and solves the equation. Our own scripts extrapolate both in k-points and basis, subtract the binding from the gap, and solve the Wannier–Mott model for an exciton that is too wide.", "caveats": ["No parameter was fitted to measurement, but r²SCAN is G₀W₀'s usual start here because it came nearest to measured gaps in tests, which may have included this crystal."]}, "notes": ["Optical gap by G₀W₀, with the Wannier–Mott model in place of the Bethe–Salpeter equation, in the DFT code, from r²SCAN's states on its structure from r²SCAN. Spin–orbit coupling, phonons and the ions' screening are left out."], "caution": "Some of these results are doubtful; see the notes after them.", "structure": {"cell": {"a": 6.338}, "sites": [["Mg", "8c", 0.25, 0.25, 0.25], ["Si", "4a", 0, 0, 0]], "relaxed_in": "r²SCAN", "starting_structure": "a measured one from the Crystallography Open Database"}, "values": {"optical_gap_by_G₀W₀_and_the_Wannier–Mott_model_in_eV": "0.75 (estimated for the indirect exciton, with the direct one at 2.66 eV, and with the binding by the Wannier–Mott model)", "energy_of_the_lowest_direct_exciton_by_G₀W₀_and_the_Wannier–Mott_model_in_eV": 2.66, "excess_of_the_least_direct_gap_over_the_band_gap_by_G₀W₀_before_the_exciton_in_eV": 1.9, "binding_energy_of_the_exciton_that_the_optical_gap_counts_in_eV": "0.02 (by the Wannier–Mott model)", "band_gap_by_G₀W₀_before_the_exciton_in_eV": 0.77, "is_found_to_have_a_dark_or_weak_lowest_exciton_with_no_bright_line_within_0.4_eV_(counted_as_no_if_its_brightness_isn't_calculated)": false}, "notes_on_the_results": {"notes": ["Band gap by G₀W₀: 0.77 eV, indirect, from Γ to X. The least direct gap is 2.68 eV, at Γ.", "The bands' curvature at r²SCAN's least direct gap suggests, by its mean over directions, an exciton with a radius of 40 Å, too wide for the equation's k-meshes, so the equation wasn't tried. The Wannier–Mott model stands in, with r²SCAN's masses and an electronic permittivity of 12.76 by perturbation theory. It gives a binding energy of 0.02 eV. The model is solved variationally, with a hydrogen-like orbit that has its own radius along each axis, since a mean over directions would bind this exciton too weakly. The exciton's brightness isn't calculated.", "Optical gap: 0.75 eV, with a numerical error of about 0.07 eV. That is an estimate of the indirect exciton's energy. Only the direct exciton is calculated, which lies at 2.66 eV, and the indirect one is taken to be bound as strongly. Light makes an indirect exciton only with a phonon, so absorption begins weakly."], "on_the_method": {"caveats": ["The bands' curvature at r²SCAN's least direct gap suggests, by its mean over directions, an exciton with a radius of 40 Å, too wide for the equation's k-meshes, so the equation wasn't tried. The Wannier–Mott model stands in, with r²SCAN's masses and an electronic permittivity of 12.76 by perturbation theory. It gives a binding energy of 0.02 eV.", "Optical gap: 0.75 eV, with a numerical error of about 0.07 eV. That is an estimate of the indirect exciton's energy."], "uncertainty_of_the_calculation": {"optical gap": "0.07 eV"}}}, "run_times": {"this_calculation": ["G₀W₀@r²SCAN quasiparticle energies with their ground state, 6 runs (3 atoms): from 2 s (2×2×2 k-mesh, 157 bands, 100 eV screening cutoff) to 4.8 min (2×2×2 k-mesh, 2,136 bands, 600 eV screening cutoff) on 4 vCPUs (Intel Xeon), summing to 8.2 min.", "r²SCAN single point with band energies, 3 runs (3 atoms): from 1 s (7×7×7 k-mesh, bands at 24 k-points) to 9 s (9×9×9 k-mesh, bands at 1 k-point) on 4 vCPUs (Intel Xeon), summing to 12 s.", "r²SCAN DFPT permittivity and Born charges with their ground state (3 atoms, 7×7×7 k-mesh, 8×8×8 k-mesh for the field's response in a reduced basis, 12×12×12 k-mesh for the sum of the electric susceptibility): 24 s on 4 vCPUs (Intel Xeon).", "Together these used 35 vCPU-minutes."]}}